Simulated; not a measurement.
{"material": "amorphous La₀.₆Ga₀.₄O₁.₅ on GaN", "family": "amorphous insulators on GaN and silicon carbide", "design": {"channel": "GaN", "host": "La", "guest": "Ga", "share": 0.4, "nitrogen": 0}, "what": "one cell of amorphous La₀.₆Ga₀.₄O₁.₅", "formula": "Ga16La24O60", "method": "Quenched from the melt with the learned potential PET-MAD, which also gave the vibrations, and relaxed with its cell in r²SCAN (our DFT code). The gap with vibrations is from one snapshot, so its difference from the gap at rest is noisy. A gap is at Γ. It passes over one filled level for every 20 anions, and up to as many empty ones that are spread over fewer than ten atoms. The optical permittivity is from r²SCAN in VASP.", "check_against_measurements": {"summary": "Barriers for holes were compared with 18 photoemission values from three groups, mostly of simple oxides on GaN. A change of insulator within one group's values was 0.63 eV off, against 1.03 eV for predicting no change, but among the metal oxides alone it was hardly better than predicting no change. Barriers for electrons failed the same check (1.6 eV off, no better than no change), and oxynitrides, the interface's own dipole and the other properties are unchecked.", "properties": {"barrier for holes": {"bar": "missed, with an error in a change of 0.63 eV, where 0.5 was allowed and predicting no change gives 1.03", "least_change_taken_as_resolved": "0.65 eV"}}, "failed": {"barrier for electrons": "an error in a change of 1.63 eV, against a bar of 0.50 and 1.60 for predicting no change"}}, "known_limit": "Against 12 measured cases on GaN and SiC, ten of this method's conduction edges were within about 0.8 eV, as often high as low. MgO's was about 3 eV too low, and that of an oxide of Al and Ti 1.5 eV too high. So a change in the barrier for electrons between insulators was no better than predicting none.", "caveats": ["By our own rule, a cell is partly crystallised if its cations' strongest Bragg peak is over half a perfect crystal's. Glassy ones have 0.15 to 0.4 of it, and some lie between.", "The hybrid's gaps of these glasses can miss those of real films by about 2 eV either way. Silica's is 9.9 eV against a measured 8.9 (Afanas'ev and Stesmans, 2000), and MgO's barriers on GaN are 2.3 eV for holes and 0.1 for electrons, against a measured 1.2 and 2.8 (Supardan and colleagues, 2019)."], "quench_ps": 13.8, "partly_crystallised": false, "density_g_cm3": 5.711, "optical_permittivity_zz": 3.842, "gap_ev": {"r2scan": 3.766, "hse06": 4.757, "dielectric_dependent_pbe0": 5.582, "dielectric_dependent_pbe0_with_vibrations": 5.296}, "cations": {"Ga": {"anions_around": 4.062, "median_bond_angstrom": 1.855}, "La": {"anions_around": 6.75, "median_bond_angstrom": 2.487}}, "largest_force_left_ev_angstrom": 0.025, "structure_from_learned_potential": {"lattice_angstrom": [[11.603, 0.0, 0.0], [0.0, 11.603, 0.0], [0.0, 0.0, 11.603]], "sites_fractional": [["O", 0.8934, 0.6394, 0.0895], ["La", 0.9362, 0.8222, 0.4633], ["O", 0.7851, 0.1028, 0.3497], ["O", 0.687, 0.0551, 0.5981], ["La", 0.4809, 0.0446, 0.6472], ["La", 0.8144, 0.1719, 0.704], ["O", 0.538, 0.0437, 0.4196], ["La", 0.1994, 0.2172, 0.3003], ["O", 0.0623, 0.6786, 0.5454], ["O", 0.9268, 0.0021, 0.7405], ["Ga", 0.3615, 0.5146, 0.6712], ["O", 0.2788, 0.3799, 0.6622], ["La", 0.0504, 0.3876, 0.0713], ["O", 0.8106, 0.3486, 0.4829], ["O", 0.1573, 0.7194, 0.9374], ["Ga", 0.5374, 0.6088, 0.8415], ["Ga", 0.4488, 0.9966, 0.2875], ["La", 0.2937, 0.8628, 0.8628], ["O", 0.2655, 0.6324, 0.7025], ["Ga", 0.5464, 0.3359, 0.8288], ["O", 0.7201, 0.8012, 0.1093], ["O", 0.3213, 0.636, 0.3941], ["La", 0.4651, 0.5052, 0.32], ["Ga", 0.1107, 0.0825, 0.074], ["O", 0.7353, 0.1605, 0.1183], ["O", 0.6623, 0.4757, 0.2001], ["O", 0.9743, 0.8864, 0.2671], ["O", 0.7287, 0.8618, 0.4031], ["O", 0.8591, 0.6718, 0.8581], ["La", 0.8176, 0.9816, 0.1865], ["La", 0.5922, 0.7329, 0.519], ["O", 0.1806, 0.2321, 0.0806], ["Ga", 0.3037, 0.3018, 0.5289], ["O", 0.4901, 0.1902, 0.8138], ["O", 0.5152, 0.7041, 0.276], ["O", 0.9179, 0.6386, 0.36], ["O", 0.1939, 0.0063, 0.9667], ["O", 0.9051, 0.2858, 0.8613], ["O", 0.8063, 0.742, 0.6056], ["La", 0.0661, 0.7431, 0.1169], ["La", 0.8754, 0.5471, 0.5372], ["Ga", 0.8219, 0.7515, 0.9944], ["Ga", 0.9654, 0.2986, 0.4661], ["O", 0.9788, 0.2066, 0.5949], ["O", 0.3081, 0.0358, 0.7394], ["O", 0.5882, 0.3276, 0.9827], ["La", 0.0766, 0.3645, 0.7245], ["O", 0.3241, 0.7422, 0.118], ["La", 0.7501, 0.6487, 0.2491], ["La", 0.287, 0.5693, 0.9959], ["O", 0.9203, 0.8814, 0.9968], ["O", 0.9977, 0.2964, 0.3093], ["O", 0.4708, 0.5317, 0.5588], ["O", 0.0463, 0.4295, 0.5135], ["O", 0.1154, 0.9307, 0.4735], ["O", 0.9572, 0.1137, 0.0755], ["O", 0.7283, 0.8559, 0.8567], ["La", 0.809, 0.4662, 0.8854], ["Ga", 0.7571, 0.7404, 0.7538], ["O", 0.5847, 0.3195, 0.3593], ["O", 0.4281, 0.6998, 0.904], ["O", 0.4557, 0.2416, 0.5437], ["Ga", 0.342, 0.7463, 0.2759], ["O", 0.1607, 0.0343, 0.2195], ["O", 0.6776, 0.5659, 0.4432], ["La", 0.0662, 0.6731, 0.7642], ["O", 0.1639, 0.759, 0.2994], ["Ga", 0.4934, 0.1989, 0.3925], ["La", 0.1165, 0.0497, 0.6522], ["O", 0.2966, 0.3842, 0.3888], ["La", 0.7732, 0.2969, 0.2632], ["O", 0.3947, 0.1502, 0.2794], ["O", 0.9263, 0.5026, 0.7253], ["O", 0.4283, 0.4851, 0.119], ["La", 0.1332, 0.5549, 0.3736], ["O", 0.3422, 0.8949, 0.3405], ["O", 0.4544, 0.4709, 0.8071], ["Ga", 0.1343, 0.9157, 0.3166], ["O", 0.5486, 0.9781, 0.1693], ["La", 0.6187, 0.3972, 0.5506], ["O", 0.4485, 0.8487, 0.6018], ["O", 0.1385, 0.1952, 0.7925], ["O", 0.1409, 0.5421, 0.1606], ["O", 0.1271, 0.4641, 0.9043], ["O", 0.7664, 0.0935, 0.9028], ["La", 0.5187, 0.8003, 0.068], ["Ga", 0.5759, 0.4604, 0.0689], ["La", 0.2585, 0.7832, 0.546], ["Ga", 0.8498, 0.2058, 0.9981], ["O", 0.68, 0.3563, 0.7443], ["Ga", 0.8541, 0.9587, 0.8717], ["O", 0.2132, 0.1769, 0.5004], ["O", 0.6302, 0.6475, 0.7216], ["O", 0.6329, 0.5721, 0.9653], ["O", 0.8531, 0.3572, 0.0702], ["La", 0.5784, 0.1057, 0.0019], ["Ga", 0.6981, 0.0142, 0.445], ["O", 0.1555, 0.8472, 0.7104], ["La", 0.2898, 0.1701, 0.8919], ["O", 0.4631, 0.9578, 0.9406]]}, "structure_after_r2scan": {"lattice_angstrom": [[11.936, 0.032, 0.378], [0.032, 11.741, 0.246], [0.378, 0.246, 11.24]], "sites_fractional": [["O", 0.8947, 0.6165, 0.0822], ["La", 0.9355, 0.8252, 0.4721], ["O", 0.7922, 0.1044, 0.3452], ["O", 0.6814, 0.065, 0.6009], ["La", 0.4896, 0.0295, 0.6811], ["La", 0.8165, 0.169, 0.6933], ["O", 0.548, 0.0394, 0.4127], ["La", 0.2216, 0.2358, 0.2909], ["O", 0.0538, 0.6791, 0.556], ["O", 0.9184, 0.9883, 0.7185], ["Ga", 0.3544, 0.498, 0.6728], ["O", 0.2783, 0.3593, 0.6813], ["La", 0.043, 0.408, 0.0867], ["O", 0.8174, 0.3428, 0.4774], ["O", 0.1611, 0.7255, 0.9575], ["Ga", 0.5235, 0.6064, 0.8342], ["Ga", 0.4634, 0.9948, 0.2851], ["La", 0.2859, 0.8761, 0.8776], ["O", 0.2563, 0.6147, 0.6842], ["Ga", 0.5435, 0.3429, 0.8339], ["O", 0.7243, 0.7863, 0.1122], ["O", 0.3145, 0.6506, 0.3874], ["La", 0.4594, 0.5146, 0.3316], ["Ga", 0.1068, 0.102, 0.0799], ["O", 0.7328, 0.1587, 0.1134], ["O", 0.6589, 0.4734, 0.1955], ["O", 0.9723, 0.8981, 0.2634], ["O", 0.7365, 0.8731, 0.3997], ["O", 0.8473, 0.6631, 0.8518], ["La", 0.8098, 0.9754, 0.1848], ["La", 0.5963, 0.7365, 0.5103], ["O", 0.1718, 0.2506, 0.0714], ["Ga", 0.3057, 0.2902, 0.5375], ["O", 0.4837, 0.202, 0.8272], ["O", 0.5575, 0.686, 0.3197], ["O", 0.9312, 0.648, 0.3537], ["O", 0.2044, 0.0233, 0.9823], ["O", 0.889, 0.2786, 0.8491], ["O", 0.799, 0.7406, 0.5995], ["La", 0.0414, 0.7388, 0.1299], ["La", 0.8743, 0.5472, 0.5452], ["Ga", 0.8244, 0.7351, 0.9935], ["Ga", 0.9714, 0.304, 0.4568], ["O", 0.9826, 0.204, 0.5857], ["O", 0.3025, 0.0457, 0.7375], ["O", 0.5947, 0.3356, 0.9858], ["La", 0.0659, 0.361, 0.7262], ["O", 0.3698, 0.74, 0.1169], ["La", 0.7479, 0.633, 0.2577], ["La", 0.2893, 0.5785, 0.0074], ["O", 0.9158, 0.8656, 0.9828], ["O", 0.0194, 0.3135, 0.2979], ["O", 0.4663, 0.5137, 0.5544], ["O", 0.0427, 0.4293, 0.5163], ["O", 0.1119, 0.9288, 0.4748], ["O", 0.9552, 0.1054, 0.0727], ["O", 0.7178, 0.8474, 0.856], ["La", 0.7961, 0.4576, 0.8939], ["Ga", 0.746, 0.7324, 0.7532], ["O", 0.5887, 0.31, 0.3599], ["O", 0.4179, 0.7054, 0.8877], ["O", 0.4492, 0.2262, 0.5494], ["Ga", 0.3242, 0.7662, 0.2676], ["O", 0.1547, 0.0627, 0.231], ["O", 0.6959, 0.556, 0.4609], ["La", 0.0745, 0.6628, 0.7769], ["O", 0.1683, 0.7877, 0.2754], ["Ga", 0.4961, 0.1909, 0.3955], ["La", 0.1152, 0.0492, 0.6491], ["O", 0.2983, 0.3903, 0.4019], ["La", 0.7709, 0.2899, 0.2607], ["O", 0.41, 0.1483, 0.2729], ["O", 0.9229, 0.4953, 0.7339], ["O", 0.4185, 0.4755, 0.1287], ["La", 0.1348, 0.5648, 0.3874], ["O", 0.3611, 0.8927, 0.3461], ["O", 0.444, 0.4695, 0.8142], ["Ga", 0.1184, 0.9334, 0.3118], ["O", 0.5538, 0.9694, 0.1523], ["La", 0.622, 0.3881, 0.5472], ["O", 0.4488, 0.8472, 0.6097], ["O", 0.1161, 0.1873, 0.7943], ["O", 0.1425, 0.5572, 0.171], ["O", 0.1219, 0.4795, 0.901], ["O", 0.7686, 0.0795, 0.9024], ["La", 0.5429, 0.8061, 0.0274], ["Ga", 0.5651, 0.4625, 0.0747], ["La", 0.2723, 0.7919, 0.5517], ["Ga", 0.8537, 0.1971, 0.9936], ["O", 0.6772, 0.3589, 0.7432], ["Ga", 0.8447, 0.9452, 0.86], ["O", 0.2123, 0.1788, 0.4952], ["O", 0.6256, 0.6445, 0.7154], ["O", 0.6135, 0.5796, 0.9631], ["O", 0.861, 0.3491, 0.0671], ["La", 0.5792, 0.1137, 0.0001], ["Ga", 0.6998, 0.0186, 0.4476], ["O", 0.1672, 0.8432, 0.7211], ["La", 0.2772, 0.1922, 0.8737], ["O", 0.4848, 0.9629, 0.9026]]}, "run_times": ["r²SCAN and HSE06 on the channel's crystal in our DFT code (4 atoms): 11 s on 16 vCPUs (Intel Xeon).", "melt, quench and vibrations of the glass with PET-MAD, 6 runs (100 atoms): 925 to 2,149 s each on 4 vCPUs (AMD EPYC, Intel Xeon).", "r²SCAN relaxation of the glass in our DFT code, 6 runs (100 atoms): 144 to 600 s each on 16 vCPUs (AMD EPYC).", "levels of the glass in our DFT code, once with HSE06 and twice with dielectric-dependent PBE0, 6 runs (100 atoms): 343 to 1,923 s each on 16 vCPUs (AMD EPYC, Intel Xeon).", "melt and quench of the insulator on the channel with PET-MAD, 10 runs (282 atoms): 697 to 1,788 s each on 16 vCPUs (AMD EPYC, Intel Xeon).", "r²SCAN relaxation of the stack in our DFT code, 10 runs (372 atoms): 405 to 843 s each on 16 vCPUs (AMD EPYC, Intel Xeon)."]}